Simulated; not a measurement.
{"formula": "BiS2", "space_group": "C2/m", "property": "Seebeck coefficient against doping and temperature", "of": {"carriers": "holes"}, "method": {"name": "Boltzmann equation at a constant relaxation time, on HSE06's bands with spin–orbit coupling, as our own script fitted them to its levels and r²SCAN's", "program": "The DFT code and BoltzTraP2 26.3.1", "known_error": "In our only tests with gaps over 1 eV in r²SCAN, on three oxides and TiCoSb, whose gaps reach 2.2 eV, it fell short of all 14 measured coefficients, typically by a third."}, "notes": ["BoltzTraP2 interpolated the bands from 596 k-points that symmetry leaves distinct, and misses further points near the edges by about 1 meV.", "Each mass is that of one parabolic band with as many holes and the same conductivity or Seebeck coefficient.", "The values without an axis are for grains of all orientations side by side. In so low a symmetry the axes are the conductivity's principal ones, which are found anew at each doping and temperature.", "While one sign of carrier conducts, the coefficient depends on how the relaxation time changes with energy, and not on its length. The second set of values has scattering in proportion to the density of states, which in doped crystals missed measurements by more, nearly always falling short, and sometimes had the wrong sign.", "Doping only moves the Fermi level in the static crystal's bands, which is crude at 10²¹ per cm³. Phonon drag and polarons are left out, and whether the crystal can be so doped or so heated isn't calculated.", "The remaining notes are on the crystal's structure and ground state.", "A crystal with this formula and space group has been made, but this one began from another, predicted structure, and needn't have the same arrangement of atoms.", "Without spin–orbit coupling, the gap in r²SCAN+rVV10 of a compound of Pb, Bi or Po can be far wider than the real one, as it is in PbTe and Bi₂Te₃.", "With spin–orbit coupling a gap in r²SCAN+rVV10 is usually too narrow, so it needn't be nearer the real one than the gap without."], "caution": "Some of these results are doubtful; see the notes after them.", "structure": {"cell": {"a": 14.992, "b": 4.052, "c": 5.616, "beta": 110.62}, "sites": [["Bi", "4i", 0.1539, 0, 0.0991], ["S", "4i", 0.2122, 0, 0.7136], ["S", "4i", 0.4789, 0, 0.1613]], "relaxed_in": "r²SCAN+rVV10", "starting_structure": "a calculated one from the Alexandria database"}, "values": {"net_doping_per_cm3": [1e+18, 1e+19, 1e+20, 1e+21], "seebeck_coefficient_microvolt_per_K": {"300 K": [668, 470, 275, 104], "600 K": [750, 551, 354, 164], "900 K": [786, 594, 396, 201]}, "seebeck_coefficient_with_scattering_by_density_of_states_microvolt_per_K": {"300 K": [617, 419, 227, 66], "600 K": [702, 504, 307, 124], "900 K": [722, 553, 356, 166]}, "seebeck_coefficient_by_axis_microvolt_per_K": {"best conducting": {"300 K": [659, 461, 265, 95], "600 K": [739, 541, 344, 155], "900 K": [777, 584, 386, 193]}, "second": {"300 K": [688, 490, 295, 119], "600 K": [767, 569, 371, 178], "900 K": [802, 606, 408, 212]}, "third": {"300 K": [683, 485, 290, 112], "600 K": [762, 564, 366, 174], "900 K": [794, 608, 410, 216]}}, "conductivity_over_relaxation_time_1e18_per_ohm_m_s": {"300 K": [0.03, 0.3, 3.0, 28], "600 K": [0.027, 0.27, 2.7, 25], "900 K": [0.024, 0.23, 2.3, 22]}, "conductivity_over_relaxation_time_by_axis_1e18_per_ohm_m_s": {"best conducting": {"300 K": [0.061, 0.61, 6.0, 51], "600 K": [0.049, 0.49, 4.9, 44], "900 K": [0.041, 0.41, 4.1, 37]}, "second": {"300 K": [0.024, 0.24, 2.4, 26], "600 K": [0.025, 0.25, 2.5, 25], "900 K": [0.023, 0.23, 2.3, 22]}, "third": {"300 K": [0.0068, 0.068, 0.69, 7.2], "600 K": [0.0067, 0.067, 0.67, 6.5], "900 K": [0.0063, 0.062, 0.62, 6.0]}}, "undoped_seebeck_coefficient_microvolt_per_K": {"900 K": -278}, "undoped_seebeck_coefficient_with_scattering_by_density_of_states_microvolt_per_K": {"900 K": -734}, "undoped_seebeck_coefficient_by_axis_microvolt_per_K": {"best conducting": {"900 K": -311}, "second": {"900 K": -48}, "third": {"900 K": -505}}, "undoped_conductivity_over_relaxation_time_1e18_per_ohm_m_s": {"900 K": 0.0026}, "undoped_conductivity_over_relaxation_time_by_axis_1e18_per_ohm_m_s": {"best conducting": {"900 K": 0.0048}, "second": {"900 K": 0.0019}, "third": {"900 K": 0.0012}}, "undoped_carriers_of_each_sign_per_cm3": {"900 K": 3.7e+16}, "fermi_level_below_the_valence_band_top_eV": {"300 K": [-0.14, -0.08, -0.01, 0.08], "600 K": [-0.33, -0.21, -0.09, 0.05], "900 K": [-0.54, -0.37, -0.19, 0.01]}, "conductivity_mass_in_electron_masses": {"300 K": [0.93, 0.93, 0.93, 1.0], "600 K": [1.0, 1.0, 1.1, 1.1], "900 K": [1.2, 1.2, 1.2, 1.3]}, "seebeck_mass_in_electron_masses": {"300 K": [3.9, 3.9, 3.9, 3.8], "600 K": [3.6, 3.6, 3.6, 3.5], "900 K": [3.4, 3.4, 3.4, 3.2]}, "highest_power_factor_over_relaxation_time_1e10_W_per_m_K2_s": {"300 K": 33, "600 K": 67, "900 K": 89}, "doping_at_that_power_factor_per_cm3": {"300 K": 5e+20, "600 K": 1e+21, "900 K": 1e+21}, "seebeck_coefficient_at_that_power_factor_microvolt_per_K": {"300 K": 147, "600 K": 167, "900 K": 201}, "gap_of_these_bands_eV": 1.47}, "ground_state": {"method": "r²SCAN+rVV10", "program": "dft", "energy_above_hull_meV_per_atom": 48, "magnetic_order": "none"}, "notes_on_the_results": {"notes": ["The bands are r²SCAN's, corrected by a fit to HSE06's own levels at 63 k-points. Near the edges the fit misses a point that is left out of it by about 4 meV, on average.", "The bands have a gap of 1.47 eV, against a gap of 1.11 eV in r²SCAN with spin–orbit coupling.", "Within 0.3 eV of their top, the valence bands have maxima at a point near k = (0.99, 0.18, −0.31) (4 valleys), at a point near k = (0.99, 0.34, −0.5) (2 valleys, 0.03 eV lower), at Γ (one valley, 0.09 eV lower), at a point near k = (1, 0.23, −0.5) (2 valleys, 0.17 eV lower) and further off at other points. Here k is in the reciprocal axes of the conventional cell. Valleys with a barrier of under 15 meV between them count as one.", "At 900 K and light doping, the undoped crystal's own electrons and holes shrink the second set's values, which then hang on the gap.", "The undoped values hang on the gap, and the coefficient above all on the assumption that electrons and holes have the same relaxation time. At 900 K they hold only for a perfect crystal, since a real one's defects can outnumber so few carriers. At 300 and 600 K the gap is too wide for the sums to give them.", "The highest power factor is sought among the dopings of 10¹⁷ to 10²¹ per cm³ that give the coefficient the carriers' own sign, and leave the Fermi level within 0.5 eV of the gap. At 900 K it is still rising at one of those limits.", "The remaining notes are on the crystal's structure and ground state.", "Another structure of this formula, one from the Materials Project in space group C2/m too but with its atoms arranged differently, lies 36 meV per atom below the crystal."]}, "run_times": {"this_property": ["r²SCAN single point, 2 runs (6 atoms): 5 s (64 k-points) and 6 s (243 k-points) on 4 vCPUs (AMD EPYC).", "r²SCAN single point with band energies, 4 runs (6 atoms, 64 k-points): from 5 s (bands at 41 k-points) to 8 s (bands at 67 k-points) on 4 vCPUs (AMD EPYC), summing to 26 s.", "r²SCAN+SOC single point with band energies, 7 runs (6 atoms, 64 k-points): from 7 s (bands at 21 k-points) to 18 s (bands at 131 k-points) on 16 vCPUs (AMD EPYC), summing to 90 s.", "r²SCAN+SOC single point with band energies (6 atoms, 64 k-points, bands at 10 k-points): 14 s on 4 vCPUs (AMD EPYC).", "Gaussian-process model of a hybrid's correction to the bands, 3 runs: 2 s each on 4 vCPUs (AMD EPYC), summing to 6 s.", "HSE06+SOC single point with band energies, 2 runs (6 atoms, 48 k-points, light settings): 58 s (bands at 25 k-points) and 68 s (bands at 20 k-points) on 16 vCPUs (AMD EPYC).", "BoltzTraP2, band interpolation and Boltzmann transport (6 atoms, 6 bands, 596 irreducible k-points): 8 s on 4 vCPUs (AMD EPYC).", "BoltzTraP2, band interpolation and search for valleys (6 atoms, 6 bands, 596 irreducible k-points): 6 s on 4 vCPUs (AMD EPYC).", "Together these used 62 vCPU-minutes."]}}